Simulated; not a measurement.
{"formula": "SnSbSe4", "space_group": "C2/m", "property": "Mössbauer parameters", "of": {"nucleus": "121Sb"}, "method": {"name": "r²SCAN+rVV10", "program": "dft", "known_error": "In our tests its isomer shifts missed 16 measured ones by 0.5 mm/s on average, and its quadrupole couplings missed 83 measured ones of various elements, three of them Sb's, by 10% in the median."}, "notes": ["The parameters are for atoms at rest. Velocities are for the γ ray of 37.13 keV. The coupling is eQVzz, for the ground level's tabulated quadrupole moment Q of −543 mb (Stone, IAEA, INDC(NDS)-0833, 2021).", "The isomer shift is against InSb, from the density at the nucleus by a straight line that is fitted to the measured shifts of 16 sites. In our tests that line put InSb itself at +0.47 mm/s, and not at zero. How well it ranks similar crystals hasn't been tested.", "Spin–orbit coupling is left out, which can move the gradients at and beside Sn and Sb. In our tests it moved some heavy elements' by next to nothing, and Bi's in Bi₂Se₃ by over half."], "values": {"sites": {"Sb": {"isomer_shift_mm_per_s": -3.51, "quadrupole_coupling_mm_per_s": -0.75, "Vzz_1e21_V_per_m2": 1.72, "asymmetry": 0.32, "Vzz_axis": "at 51° to its shortest bond (to Se)"}}}, "structure": {"cell": {"a": 12.561, "b": 3.839, "c": 6.667, "beta": 100.13}, "sites": [["Sn", "2a", 0, 0, 0], ["Sb", "2d", 0, 0.5, 0.5], ["Se", "4i", 0.1317, 0, 0.3703], ["Se", "4i", 0.3706, 0, 0.1173]], "relaxed_in": "r²SCAN+rVV10", "starting_structure": "a calculated one from the Alexandria database"}, "ground_state": {"method": "r²SCAN+rVV10", "program": "dft", "energy_above_hull_meV_per_atom": 31, "magnetic_order": "none"}, "notes_on_the_results": {"notes": ["By Löwdin's projections, Sb's valence shell holds 1.74 s and 2.54 p electrons, of which the p orbital along the axis of Vzz holds 0.83 electrons, and the two across it 0.85 each on average. These counts move charge from anions to cations, so they compare only between sites with like neighbours, and to about 0.03 electron. In our tests an imbalance of under 0.2 electron followed the gradient poorly. In a few test crystals an s electron was worth about −19 mm/s of shift, and a p electron +1."]}, "run_times": {"this_property": ["r²SCAN+rVV10 single point with electric field gradients, 2 runs (6 atoms): 15 s (1,250 k-points) and 33 s (2,940 k-points) on 16 vCPUs (AMD EPYC).", "r²SCAN+rVV10 single point (6 atoms, 640 k-points): 14 s on 16 vCPUs (AMD EPYC).", "Together these used 17 vCPU-minutes."]}}